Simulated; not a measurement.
{"formula": "Au2ZnSb", "space_group": "C2/m", "property": "Bader charges", "method": {"name": "r²SCAN, with Bader's analysis of the density", "program": "our DFT code", "known_error": "In our tests on over 100 crystals, our DFT code's and VASP's mean charges of an element differed by 0.01 e in the median, and by about 0.3 e at most, in perchlorates, where our DFT code's match a calculation with all the electrons."}, "notes": ["A Bader charge is not an oxidation state: in a salt it's usually smaller, and in an alloy it also counts how the atoms share the space.", "Our own script averages the atoms' charges, and gives any maximum of the density on a bond between two like atoms of a non-metal or metalloid to those atoms.", "Electrons between the atoms, as in an electride, count as an atom's unless the density has a maximum there.", "The values leave out spin–orbit coupling."], "values": {"mean_charges_e": {"Au": -0.5, "Zn": 0.59, "Sb": 0.42}, "mean_basin_volumes_Å3": {"Au": 21.9, "Zn": 12.5, "Sb": 22.6}}, "structure": {"cell": {"a": 8.011, "b": 3.326, "c": 6.067, "beta": 102.37}, "sites": [["Au", "4i", 0.2611, 0, 0.7935], ["Zn", "2a", 0, 0, 0], ["Sb", "2d", 0, 0.5, 0.5]], "relaxed_in": "r²SCAN", "starting_structure": "a calculated one from the Alexandria database"}, "ground_state": {"method": "r²SCAN", "program": "our DFT code", "energy_above_hull_meV_per_atom": 109, "magnetic_order": "none"}, "run_times": {"this_property": ["Our DFT code, r²SCAN single point with Bader charges (4 atoms, 2,904 k-points): 13 s on 16 vCPUs (AMD EPYC)."]}}